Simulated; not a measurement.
{"formula": "BaTe3", "space_group": "P-42_1m", "property": "doping limits", "method": {"name": "r²SCAN+rVV10 supercells of the charged native defects, at one k-point, corrected for their size, and set against HSE06's band edges", "program": "VASP 6.6.1, with our DFT code for the band edges and the permittivity, and pydefect 0.10.1 for the correction", "known_error": "Where two crystals' limits differed by 0.75 eV or more, the one with the lower value had reached the higher measured carrier density in 26 of 26 p-type pairs, mostly against three oxides, and 36 of 47 n-type ones, and in wide gaps the limits can be too hopeful by 0.7 eV or more."}, "notes": ["The limits are from vacancies of Ba and Te; the vacancy of a whole Te₃ group; interstitial Ba and Te; the antisites Ba on Te and Te on Ba. Net charges are in brackets, with any spin. The elements' usual charges are no guide here, so each is taken with its electrons paired at growing charges of both signs, up to one that is too great for it, and beyond 4 only as far as its ions' full charges lead. One that involves only Ba keeps its usual charge, though. Unpaired electrons are tried where one of those states has a level for them. A listed state needn't be the defect's stable one anywhere in the gap, and at a high charge may include carriers that the host traps beside it. A defect that rebuilds its bonds in a way that wasn't calculated may cost less, which would make a limit too hopeful. No group was calculated as an interstitial. The supercell has 48 atoms, and its images lie 11.3 Å apart. There, at one mean-value k-point, away from Γ, VASP relaxed 86 defect structures with PBEsol, and then, with r²SCAN+rVV10, each defect's best at each charge that it held. A relaxation stops, often at its first step in the second functional, once it is predicted to gain under 4 meV more in the first or 8 meV in the second, and that gain is counted. One that runs out of steps may have up to 50 meV left. The size correction (after Kumagai and Oba) uses a static permittivity of 20 to 25 by axis.", "A limit is the Fermi level at which the first of these native defects costs nothing, and says nothing of whether a dopant dissolves or is shallow.", "The remaining notes are on the crystal's structure and ground state.", "Without spin–orbit coupling, a narrow gap in r²SCAN+rVV10 of a compound of Sb, Te, Hg or Tl can be too wide as well as too narrow."], "values": {"host_band_gap_eV": 1.5, "p_type_limit_above_valence_band_eV": -0.14, "n_type_limit_below_conduction_band_eV": 0.25, "growth_for_these_limits": "the best for each doping"}, "structure": {"cell": {"a": 7.967, "c": 4.415}, "sites": [["Ba", "2a", 0, 0, 0], ["Te", "2c", 0, 0.5, 0.1175], ["Te", "4e", 0.2001, 0.7001, 0.4961]], "relaxed_in": "r²SCAN+rVV10", "starting_structure": "a calculated one from the Materials Project"}, "ground_state": {"method": "r²SCAN+rVV10", "program": "our DFT code", "energy_above_hull_meV_per_atom": 0, "magnetic_order": "none"}, "notes_on_the_results": {"notes": ["Aligned by the mean electrostatic potential, HSE06's valence-band top lies 0.26 eV below r²SCAN+rVV10's, and its conduction-band bottom 0.19 eV above r²SCAN+rVV10's, whose gap is 1.05 eV with the supercell's settings. These values leave out spin–orbit coupling, which narrows the ground state's gap by 0.10 eV. The chemical potentials are bounded by the crystal's competing phases, calculated in our DFT code with r²SCAN+rVV10 at 0 K. Any lower form of its own formula is ignored.", "p-type limit: −0.14 eV, counted from the valence-band top into the gap, and so inside the band. Only with the Fermi level there would the Te vacancy (2+) and interstitial Te (4+) cost nothing. By HSE06's edges that is too near the edge to tell whether p-type doping is hindered. This is in the growth that favours p-type doping most, with chemical potentials, counted from the elements at 0 K, of −4.29 eV for Ba and −0.02 eV for Te.", "In that growth, with the Fermi level at the valence-band top, the formation energies, in the order in which the donors would pin it, are 0.28 eV for the Te vacancy (2+), 0.57 eV for interstitial Te (4+), 0.38 eV for Te on Ba (2+), 0.72 eV for interstitial Te (3+, spin 1/2), 0.50 eV for interstitial Te (2+), 0.95 eV for Te on Ba (3+, spin 1/2), 1.39 eV for Te on Ba (4+), 1.13 eV for the Te₃ vacancy (2+), 0.67 eV for Te on Ba (+, spin 1/2), 1.53 eV for Ba on Te (2+), 2.51 eV for interstitial Ba (3+, spin 1/2), 2.48 eV for interstitial Ba (2+) and 2.19 eV for Ba on Te (+, spin 1/2). Where a defect costs more at a greater charge, by these energies it never takes that charge with the Fermi level in the gap. Around the Te vacancy (2+), its nearest Te (at first 2.81 Å away) moves about 0.45 Å outwards.", "n-type limit: 0.25 eV, counted from the conduction-band bottom into the gap. With the Fermi level there, the Ba vacancy (2−) costs nothing. By HSE06's edges that is too near the edge to tell whether n-type doping is hindered. This is in the growth that favours n-type doping most, with chemical potentials, counted from the elements at 0 K, of −4.21 eV for Ba and −0.04 eV for Te, in equilibrium with solid BaTe₂ from the Materials Project.", "In that growth, with the Fermi level at the conduction-band bottom, the formation energies, in the order in which the acceptors would pin it, are −0.50 eV for the Ba vacancy (2−), −0.06 eV for the Te vacancy (2−), 0.91 eV for Te on Ba (4−), 0.87 eV for Te on Ba (3−, spin 1/2), 0.81 eV for Te on Ba (2−), 0.59 eV for the Te vacancy (−, spin 1/2), 1.46 eV for Ba on Te (2−), 1.51 eV for interstitial Te (2−), 2.01 eV for the Te₃ vacancy (2−), 1.11 eV for Te on Ba (−, spin 1/2), 1.73 eV for interstitial Te (−, spin 1/2) and 2.38 eV for the Te₃ vacancy (−, spin 1/2). Where a defect costs more at a greater charge, by these energies it never takes that charge with the Fermi level in the gap. For the Te₃ vacancy (4−), interstitial Te (4−) and Ba on Te (4−) there is only a rough estimate from PBEsol, by which each would pin the Fermi level later. Around the Ba vacancy (2−), its 12 nearest Te (at first 3.61 to 4.02 Å away) move by under 0.05 Å on average.", "The Te vacancy (4+), the Te vacancy (+), the Te vacancy (3+), the Te₃ vacancy (4+), the Te₃ vacancy (3+), interstitial Te (+), Ba on Te (4+) and Ba on Te (3+) are left out, since each doesn't hold that charge here, and takes electrons from the valence band or from distant atoms. The Te vacancy (4−) and the Te vacancy (3−) are left out, since each doesn't hold that charge here, and gives electrons to the conduction band or to distant atoms. Whether a defect holds a charge was tested only in PBEsol or r²SCAN, so a state that is left out might be held with the Fermi level between r²SCAN's band edge and HSE06's. The p-type limit lies beyond r²SCAN's own band edge, so such a state could pin the Fermi level sooner. A hole or an electron in a wide orbital that is made of a band's own states is taken to move with that band's edge from r²SCAN to HSE06. The formation energies above include that change, which is 0.26 eV for interstitial Ba (3+, spin 1/2), 0.26 eV for interstitial Te (3+, spin 1/2), 0.26 eV for Ba on Te (+, spin 1/2), 0.52 eV for Te on Ba (4+) and 0.26 eV for Te on Ba (3+, spin 1/2)."]}, "run_times": {"this_property": ["Our DFT code, r²SCAN single point, 2 runs (8 atoms): 7 s (45 k-points) and 15 s (160 k-points) on 4 vCPUs (AMD EPYC).", "Our DFT code, r²SCAN single point with band energies, 5 runs (8 atoms): from 9 s (45 k-points, bands at 13 k-points) to 17 s (45 k-points, bands at 41 k-points) on 4 vCPUs, summing to 69 s.", "Our DFT code, HSE06 single point with band energies (8 atoms, 54 k-points, bands at 6 k-points): 2.2 min on 16 vCPUs (AMD EPYC).", "Our DFT code, r²SCAN DFPT Γ-point phonons, permittivity and Born charges with their ground state (8 atoms, 80 k-points, further k-points of its own for the field's response): 3.0 min on 4 vCPUs (Intel Xeon 6975P-C).", "pydefect, finite-size charge corrections, 112 runs: 2 to 3 s each on 4 vCPUs (AMD EPYC), summing to 5.0 min.", "Its runs, timed or not, include those on the perfect crystal, and any on an element, but not those behind its hull of competing phases."]}}